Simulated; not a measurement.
{"property": "XPS core-level shifts at a defect", "host": "zinc-blende GaAs", "formula": "GaAs", "space_group": "F-43m", "defect": "Sn on a site of Ga next to Zn on a site of Ga", "symbol": "Sn_Ga–Zn_Ga(0)", "charge": 0, "series": ["Core-level shifts of Zn in zinc-blende GaAs", "Core-level shifts of Sn in zinc-blende GaAs", "Core-level shifts of the host's atoms around a guest on a site of Ga next to Zn on a site of Ga in zinc-blende GaAs"], "method": "Every value is calculated by DFT, and not measured, in the plane-wave PAW program VASP 6.6.1. The cell has 216 sites, on a lattice from r²SCAN in our DFT code, with one mean-value k-point, a cutoff of 410 eV, a finer grid for the density than usual and the PAW files As_GW, Ga_GW, Sn_d and Zn. The start is the lowest state of this charge in an earlier search of many sites, shapes and spins, in r²SCAN and HSE06. Its relaxation is in the meta-GGA r²SCAN, as a closed shell. That state's bonds, charges and core levels are used to choose at most three atoms, within 5.5 Å of the defect. On that structure, r²SCAN, the screened hybrid HSE06 and the GGA PBEsol give each one's binding energy as the difference of two total energies (ΔSCF), without and with a whole core hole. Its electron leaves the cell, the valence electrons relax, and the atoms and the other core electrons are held. The hole has no spin, and there is no spin–orbit coupling. Such an energy holds a constant of the PAW file, so only its shift is given, from a reference in the same supercell. Our own code aligns each cell with the perfect one by its far atoms' core levels, and takes out the potential of a charged defect's images, as Kumagai and Oba's point charges (Phys. Rev. B 89, 195205) in the crystal's calculated static permittivity. Bader charges are from critic2, with the smooth valence density summed in the whole density's basins, so they can differ from all-electron ones. The warm-ups start from neutral atoms' density, which in a charged cell draws a harmless warning from VASP's mixer (BRMIX).", "definitions": "A positive shift is to a higher binding energy. It's that between two peaks of one sample, with one Fermi level, in the limit of few defects. A defect that moves the Fermi level also moves all the peaks together, which isn't counted. A charged defect's own potential is counted, with no screening by free carriers or by a nearby defect of the other sign. The initial-state part is from the Kohn–Sham core level in the ground state, and the screening part is the rest, which is negative where the electrons screen the hole better than at the reference. The final state is the one that an SCF with a closed shell reached, and there are no satellites, widths or intensities. Few atoms lie beside a dilute defect, so a shift doesn't show that its peak could be seen. A small v is a vacancy.", "lab_check": "This method missed its lab check, whose mark was a mean miss of 25%. On 36 shifts of a host's atom with one or two known bonds changed, r²SCAN's mean miss was 0.63 eV, or 56% of the measured shifts' mean size (59% in HSE06 and 52% in PBEsol). Of the 34 that were measured at 0.3 eV or more, it gave 33 the right sign and 1 almost no shift, but it gave the smaller shift of Si–H in silicon the wrong sign. All are lines of O, C, Si, Ge or As, so no metal's line was checked, and none was measured at a lone defect in a bulk crystal. They are of the same bond at a surface, at an interface or in a film, where its strain, screening and charge differ. Our shift was too large in 13 of the 14 where our defect was charged (mostly O–H), and too small in 15 of the 22 where it was neutral. On 6 shifts between two forms of a guest, mostly in heavily doped or implanted samples, r²SCAN's mean miss was 2.55 eV (89%), with every sign right. Most of that miss is from two shifts in SiO₂ between forms of opposite charge, which it made about 2.5 times too large.", "known_error": "In our tests in r²SCAN, a cell about twice as large moved 35 shifts at 16 charged defects by a mean 0.02 eV (1.5% of their mean size) and at most 0.08, and 12 shifts at 6 neutral ones by a mean 0.04 eV (6%) and at most 0.15, at a deep defect in silicon. A cutoff of 600 eV with harder PAW files for the light elements moved 20 shifts by a mean 0.01 eV (0.7%). Like atoms' core levels in the perfect cells differ by up to 0.04 eV, and mostly by under 0.01, so a shift of under 0.1 eV means little. Searching 61 defects again, with three times the random moves, found a lower state at 7 of their 183 stable charges (4%).", "notes": ["With one k-point, atoms that should be alike beside a deep defect in silicon can differ in their places and shifts, and the most shifted of them is the one given. This host's narrow gap probably gives it the same error.", "This PAW file for As freezes the shallow 3d shell that holds the hole, which can put its shifts off, above all beside O or F. "], "lines": [{"line": "Zn 2p", "atom": "Zn1", "which": "the defect's own Zn", "neighbours_in_r²SCAN": "4 As at 2.43 to 2.45 Å", "Bader_charge_in_r²SCAN_e": 0.55, "against": "the line of Zn_Ga(-1) in the same crystal", "shift_eV": {"r²SCAN": 0.28, "HSE06": 0.29, "PBEsol": 0.27}, "agreement_between_methods": "The three methods agree on the sign. They span 0.02 eV, or 7% of their mean size.", "parts_in_r²SCAN_eV": {"initial_state": 0.3, "screening": -0.02}, "alignment_and_images_included_in_r²SCAN_eV": 0.2, "reference_sites_in_r²SCAN": [{"neighbours": "4 As at 2.44 Å", "Bader_charge_e": 0.55}]}, {"line": "Sn 3d", "atom": "Sn2", "which": "the defect's own Sn", "neighbours_in_r²SCAN": "4 As at 2.58 to 2.61 Å", "Bader_charge_in_r²SCAN_e": 0.81, "against": "the line of Sn_Ga(+1) in the same crystal", "shift_eV": {"r²SCAN": -0.28, "HSE06": -0.28, "PBEsol": -0.26}, "agreement_between_methods": "The three methods agree on the sign. They span 0.02 eV, or 7% of their mean size.", "parts_in_r²SCAN_eV": {"initial_state": -0.28, "screening": 0.0}, "alignment_and_images_included_in_r²SCAN_eV": -0.19, "reference_sites_in_r²SCAN": [{"neighbours": "4 As at 2.60 Å", "Bader_charge_e": 0.81}]}, {"line": "As 3d", "atom": "As6", "which": "the As whose bonds the defect changes most, or one of several such, which is on or near a site of its own, 2.5 Å from the nearest part of the defect", "neighbours_in_r²SCAN": "2 Ga at 2.44 Å, 1 Zn at 2.45 Å and 1 Sn at 2.58 Å", "Bader_charge_in_r²SCAN_e": -0.66, "against": "the line of As in the perfect crystal", "shift_eV": {"r²SCAN": -0.01, "HSE06": -0.01, "PBEsol": -0.01}, "agreement_between_methods": "The three methods agree that it's within 0.1 eV of zero. They span 0.00 eV.", "parts_in_r²SCAN_eV": {"initial_state": 0.0, "screening": -0.01}, "alignment_and_images_included_in_r²SCAN_eV": 0.01, "reference_sites_in_r²SCAN": [{"neighbours": "4 Ga at 2.45 Å", "Bader_charge_e": -0.67}]}], "structure_in_r²SCAN": {"shape": "One Zn lies on a 4-fold site of Ga, with 4 As at 2.43 to 2.45 Å. One Sn lies on a 4-fold site of Ga, with 4 As at 2.58 to 2.61 Å. Those two atoms are 4.04 Å apart.", "largest_force_eV_per_Å": 0.03, "triplet_above_the_closed_shell_at_this_structure_and_k_point_eV": 1.51, "nearest_and_most_shifted_atoms": {"columns": "atom, x, y and z (Å from the defect's middle), Bader charge (e), and initial-state shift (eV; As 3d, Ga 2p, Sn 3d and Zn 2p) from its own site in the perfect crystal, or for one of the defect's own atoms from its reference. The initial-state shifts of Ga are rough here, with the d shell frozen, which has moved them by up to 0.6 eV, or more than their size", "rows": ["Zn1 -1.429 1.429 0.031 +0.55 +0.30", "Sn2 1.429 -1.428 -0.031 +0.81 -0.28", "As3 -2.807 2.808 -1.418 -0.67 -0.35", "As4 -2.809 -0.020 1.409 -0.67 -0.32", "As5 0.020 2.809 1.408 -0.67 -0.32", "As6 -0.071 0.072 -1.499 -0.66 +0.00", "As7 2.949 -2.948 -1.497 -0.67 +0.30", "As8 2.932 0.055 1.496 -0.67 +0.28", "As9 -0.054 -2.932 1.495 -0.67 +0.28", "Ga10 -4.218 4.218 -0.029 +0.67 -0.14", "Ga11 -4.220 1.367 2.828 +0.67 -0.12", "Ga12 -1.366 4.220 2.828 +0.67 -0.12", "Ga13 -4.219 1.419 -2.826 +0.67 -0.12", "Ga14 -1.418 4.219 -2.826 +0.67 -0.12", "Ga15 -4.224 -1.434 0.028 +0.67 -0.09", "Ga16 1.435 4.224 0.028 +0.67 -0.09"]}, "references": {"Sn_Ga(+1)": "One Sn lies on a 4-fold site of Ga, with 4 As at 2.60 Å.", "Zn_Ga(-1)": "One Zn lies on a 4-fold site of Ga, with 4 As at 2.44 Å."}, "primitive_cell_Å": ["2.8340 -2.8341 0.0000", "-2.8340 0.0000 -2.8340", "2.8340 2.8341 0.0000"], "supercell_matrix": [[3, 6, 3], [3, 0, 3], [3, 0, -3]], "nearest_image_Å": 17}, "run_times": ["r²SCAN relaxation in VASP, with core levels and a triplet's single point, 3 runs (216 atoms): 802 to 1,269 s each on 16 vCPUs (AMD EPYC).", "r²SCAN relaxation of the perfect cell in VASP, with core levels (216 atoms): 655 s on 16 vCPUs (AMD EPYC).", "r²SCAN single point in VASP, and its Bader charges in critic2, 4 runs (216 atoms): 855 to 1,137 s each on 16 vCPUs (AMD EPYC).", "r²SCAN single points without a core hole and with each, in VASP, from a semilocal warm-up, 4 runs (216 atoms): 895 to 3,405 s each on 16 vCPUs (AMD EPYC, Intel Xeon).", "HSE06 single point without a core hole, in VASP, from a semilocal warm-up, 4 runs (216 atoms): 1,531 to 2,607 s each on 16 vCPUs (AMD EPYC, Intel Xeon).", "HSE06 single point with a core hole, in VASP, from a semilocal warm-up, 6 runs (216 atoms): 1,531 to 2,370 s each on 16 vCPUs (AMD EPYC, Intel Xeon).", "PBEsol single points without a core hole and with each, in VASP, from a semilocal warm-up, 4 runs (216 atoms): 403 to 830 s each on 16 vCPUs (AMD EPYC, Intel Xeon).", "PBEsol single point without a core hole, in VASP, from a semilocal warm-up (216 atoms): 140 s on 16 vCPUs (Intel Xeon)."]}